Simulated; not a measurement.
{"formula": "Cr3Se3S", "space_group": "Cm", "property": "lattice thermal conductivity", "of": {"temperature_K": 300}, "method": {"name": "the phonons' Boltzmann equation with three-phonon, four-phonon and isotope scattering but none by electrons or spins, and wave-like tunnelling between branches, on forces from r²SCAN", "program": "The DFT code, phono3py 4.13 and FourPhonon 1.3, with our own scripts for the force constants", "known_error": "In our test on six metals, against the lattice's part in published calculations that have the electrons' scattering, three came within 15% and three were about 2 to 4 times too high, and four carbides and nitrides that we checked for their high values were 4 to 9 times too high."}, "notes": ["Se and S are ordered here on sites with like surroundings, over which a real sample may mix them at random. The conductivity is the ordered model's. Scattering by disorder is left out, so the disordered alloy's may be several times lower, above all where it mixes unlike masses.", "The conductivity is a mean over directions, for the perfect lattice as it is at 0 K, whether or not that survives to this temperature.", "The force constants were fitted to the forces in 206 randomly displaced supercells, without the long-range forces of Born charges, which need a gap.", "The forces are those of the ferromagnetic state that was calculated, at 0 K. Heat that the spins carry is left out, and so is their scattering of phonons. That scattering would lower the lattice's part, above all where the spins are disordered.", "In r²SCAN the crystal has no gap, or one of under 0.1 eV. Heat that electrons carry, which is most of a good metal's, is left out, and so is their scattering of phonons. In our test, InAs, InSb and black phosphorus, whose calculated gaps are under 0.1 eV, came within 13% of their measured conductivities. Cu, TiC and θ-TaN came within 15% of the lattice's part in published calculations that have that scattering, but W was 4 times as high. Al was about 2 to 3.5 times as high as published even without it. TiN, HfN, TaC and NbC, which were checked for their high values, were 4 to 9 times as high as published lattice parts.", "The strongest bonds set the cubic forces' share, which says little of a loosely held atom.", "The carriers' medians are weighted by the heat that each mode carries, and that of the free path needn't be the product of the other two. These medians follow whichever modes still carry the heat, so more scattering can raise them.", "Branches are counted from the lowest at each wavevector.", "The phonons' mesh has 1,530 wavevectors, and a listed mode's share of the heat is that of all its equivalent wavevectors together. The modes nearest Γ also stand for the longer waves that the mesh misses, so their shares, and those of the lowest frequencies, depend on the mesh.", "Tunnelling between branches is in the conductivity, and is left out of the shares of the heat and of the medians.", "The grains' walls are taken to scatter every phonon. The values by axis within one grain include tunnelling.", "An element's sites are numbered in the order in which the structure lists them.", "The heat capacity and the diffusivity too are the vibrations' alone.", "The supercells' electrons are smeared by 0.2 eV, which weakens any anomaly that comes from the Fermi surface.", "Wavevectors q are in the reciprocal axes of the conventional cell.", "The remaining notes are on the crystal's structure and ground state.", "Without a U, r²SCAN can turn an insulating sulfide or selenide with moments into a metal, as r²SCAN did GaV₄S₈ in our tests, though most such metals had no gap in HSE06 either.", "r²SCAN can give a metal moments that are too large, or that the real one lacks, and can choose the wrong order.", "r²SCAN's large moments on Cr made several metals' volumes over 5% too large in our tests."], "values": {"conductivity_W_per_m_K": 4.8, "conductivity_by_axis_W_per_m_K": {"a": 3.9, "b": 6.7, "c": 4.1}, "principal_conductivities_W_per_m_K": [3.5, 4.2, 6.7], "isotopically_pure_conductivity_W_per_m_K": 4.9, "conductivity_in_100_nm_grains_W_per_m_K": 3.6, "conductivity_by_axis_within_one_100_nm_grain_W_per_m_K": {"a": 2.8, "b": 5.2, "c": 2.9}, "frequency_below_which_heat_is_carried_in_100_nm_grains_cm-1": {"50%": 76, "90%": 141}, "percent_of_heat_by_the_lowest_three_branches_in_100_nm_grains": 77, "lattice_thermal_diffusivity_mm2_per_s": 2.4, "isochoric_heat_capacity_MJ_per_m3_K": 1.98, "heat_carriers": {"median_free_path_nm": 23, "median_speed_km_per_s": 2.5, "median_lifetime_ps": 9.0, "percent_of_heat_capacity_that_carries_half_the_heat": 2.2}, "frequency_below_which_heat_is_carried_cm-1": {"50%": 65, "90%": 130}, "percent_of_heat_by_frequency_cm-1": {"0 to 40": 24, "40 to 60": 19, "60 to 80": 21, "80 to 100": 15, "100 to 120": 9, "120 to 140": 5, "140 to 160": 3, "over 160": 4}, "percent_of_heat_by_branch": {"1": 26, "2": 28, "3": 28, "4": 3, "5": 3, "6": 3, "7 to 21": 8}, "modes_that_carry_the_most_heat": [{"branch": 3, "at": "q = (0, 1/17, 0)", "equivalent_wavevectors": 2, "frequency_cm-1": 28, "speed_km_per_s": 5.0, "lifetime_ps": 55, "percent_of_heat": 2.1}, {"branch": 3, "at": "q = (1/5, 0, 0)", "equivalent_wavevectors": 2, "frequency_cm-1": 26, "speed_km_per_s": 4.6, "lifetime_ps": 61, "percent_of_heat": 2.0}, {"branch": 3, "at": "q = (1/45, 1/17, −1/9)", "equivalent_wavevectors": 4, "frequency_cm-1": 40, "speed_km_per_s": 4.6, "lifetime_ps": 24, "percent_of_heat": 1.4}, {"branch": 3, "at": "q = (2/9, 1/17, −1/9)", "equivalent_wavevectors": 4, "frequency_cm-1": 43, "speed_km_per_s": 4.9, "lifetime_ps": 19, "percent_of_heat": 1.2}, {"branch": 3, "at": "q = (2/9, 0, −1/9)", "equivalent_wavevectors": 2, "frequency_cm-1": 32, "speed_km_per_s": 4.8, "lifetime_ps": 31, "percent_of_heat": 1.2}, {"branch": 1, "at": "q = (1/5, 1/17, 0)", "equivalent_wavevectors": 4, "frequency_cm-1": 20, "speed_km_per_s": 2.7, "lifetime_ps": 55, "percent_of_heat": 1.0}, {"branch": 3, "at": "q = (1/45, 0, −1/9)", "equivalent_wavevectors": 2, "frequency_cm-1": 31, "speed_km_per_s": 4.8, "lifetime_ps": 26, "percent_of_heat": 1.0}, {"branch": 2, "at": "q = (1/5, 1/17, 0)", "equivalent_wavevectors": 4, "frequency_cm-1": 22, "speed_km_per_s": 2.8, "lifetime_ps": 45, "percent_of_heat": 0.9}], "heat_capacity_weighted_anharmonic_linewidth_percent_of_frequency": 1.1, "cubic_forces_at_classical_thermal_displacements_percent_of_harmonic": 18, "four_phonon_percent_of_heat_carrying_phonons_scattering": 4, "tunnelling_percent_of_conductivity": 2}, "structure": {"cell": {"a": 13.402, "b": 3.64, "c": 6.325, "beta": 118.24}, "sites": [["Cr", "2a", 0, 0, 0], ["Cr", "2a", 0.2598, 0, 0.2529], ["Cr", "2a", 0.5256, 0, 0.4799], ["Se", "2a", 0.3819, 0, 0.0349], ["Se", "2a", 0.629, 0, 0.9499], ["Se", "2a", 0.8968, 0, 0.5365], ["S", "2a", 0.1278, 0, 0.4224]], "relaxed_in": "r²SCAN", "starting_structure": "a guess, made by putting other elements into another crystal's structure, and relaxing or resizing it with learned potentials"}, "ground_state": {"method": "r²SCAN", "program": "dft", "energy_above_hull_meV_per_atom": 3, "magnetic_order": "ferromagnetic"}, "notes_on_the_results": {"notes": ["The direction of the lowest principal value lies 23° from the normal to b and c.", "The conductivity would be 5% higher without four-phonon scattering, and 1% lower in the relaxation-time approximation.", "Our own correction for the longest sound waves, which phono3py's mesh samples poorly, gives 8% of the conductivity.", "By the fitted force constants, the lowest optical mode at Γ is 115 cm⁻¹, moving the atoms mostly along a, with 87% of its kinetic energy on Se (45% on Se3 and 27% on Se2) and 11% on Cr; and the lowest mode of the waves that double the cell, at q = (0, 0, 1/2), is 51 cm⁻¹, moving the atoms mostly along a, with 52% of its kinetic energy on Se (25% on Se1 and 15% on Se2) and 39% on Cr (13% on Cr1 and 13% on Cr2). A mode can be low because its atoms are heavy, so these shares needn't show which atom is held most loosely.", "A separate calculation of its harmonic spectrum, by frozen waves, found no imaginary mode at its own wavevectors."]}, "run_times": {"this_property": ["Drawing of randomly displaced supercells: 2 s on 4 vCPUs (AMD EPYC).", "r²SCAN single point, 210 runs (spin-polarised): from 19 s (21 atoms, 36 k-points) to 82 s (35 atoms, 60 k-points) on 16 vCPUs, summing to 2.3 h.", "phono3py and FourPhonon, phonon Boltzmann transport with three-phonon scattering and randomly sampled four-phonon processes, after a fit of force constants to given forces (7 atoms, 1,530 three-phonon q-points): 5.2 min on 16 vCPUs (Intel Xeon).", "Together these used 38 vCPU-hours."]}}